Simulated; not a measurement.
{"formula": "CuAl3P2Se2", "space_group": "P-4m2", "property": "band gap", "method": {"name": "HSE06, without phonons or spin–orbit coupling, but for the values that name the coupling", "program": "dft", "known_error": "In our tests on 80 compounds of Cu or Ag, HSE06 missed the measured gap by 0.35 eV on average, and was usually too narrow."}, "values": {"band_gap_eV": 1.91, "gap_type": "direct", "valence_top_at": "Γ", "conduction_bottom_at": "Γ", "least_direct_gap_eV": 1.91, "band_gap_with_spin_orbit_eV": 1.9}, "structure": {"cell": {"a": 3.89, "c": 11.131}, "sites": [["Cu", "1a", 0, 0, 0], ["Al", "1d", 0, 0, 0.5], ["Al", "2f", 0.5, 0.5, 0.2558], ["P", "2g", 0, 0.5, 0.3773], ["Se", "2g", 0, 0.5, 0.8729]], "relaxed_in": "r²SCAN", "starting_structure": "a calculated one, made by putting other elements into a structure from the Materials Project or the Crystallography Open Database and relaxing it with the learned potential PET-OMat"}, "ground_state": {"method": "r²SCAN", "program": "dft", "energy_above_hull_meV_per_atom": 6, "band_gap_eV": 1.2, "magnetic_order": "none"}, "notes_on_the_results": {"notes": ["The gap with spin–orbit coupling is HSE06's, less the 0.01 eV that the coupling takes from the gap in r²SCAN on this structure."]}, "run_times": {"this_property": ["HSE06 single point with band energies (8 atoms, 147 k-points, bands at 3 k-points): 50 s on 16 vCPUs (AMD EPYC).", "r²SCAN+SOC single point with band energies (8 atoms, 50 k-points, with a search for the band edges): 64 s on 16 vCPUs (AMD EPYC).", "Together these used 30 vCPU-minutes.", "Of these, the runs added for a study of the band edges with spin–orbit coupling used 17 vCPU-minutes."]}}